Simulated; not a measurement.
{"formula": "Na2CaZnBi2", "space_group": "Pmc2_1", "property": "orbital make-up of the electronic states", "method": {"name": "r²SCAN+rVV10, with Löwdin's projections of the states", "program": "our DFT code", "known_error": "In our tests on 61 crystals, our DFT code and VASP agreed within 0.05 eV on a centre and 1 point on a share nine times in ten, but another choice of orbitals often changes a share by 10 to 60% of itself, and typically moves a centre by 0.1 eV, or by 0.3 for an early metal's d and 0.7 for a metal's p."}, "notes": ["Our DFT code projects the states on free atoms' orbitals, made orthogonal by Löwdin's method, and our own script averages over energy, so counts and shares are approximate.", "A shell's centre is the mean energy of the middle 80% of its filled states, over all its element's atoms, and its marks are the means around their 10% and 90% points. Its count includes its share of the bonds, so a formally empty shell has one too.", "In our tests against measurement (in arXiv:1505.05245 and arXiv:2007.11150), r²SCAN put the d states of Zn and Cd 1.6 to 3.2 eV too high.", "Energies are from the Fermi level, and states are counted down to −17 eV. A shell may have gaps between its marks, so its centre is a mean and needn't be a level. Weight in a distant band can pull a mark far out, and the centre too.", "Densities of states are of both spins, and are converged to about 5%, except beside narrow peaks and in dips. Those at the Fermi level are averaged over about 0.1 eV, so beside a steep edge they take in its tail.", "The rest of the states lies in shells that aren't named, such as most elements' outer s, or in no orbital, as between the atoms. Most metals' empty p shells aren't projected on, so their neighbours' counts and shares take in part of that weight.", "The empty d shell of Ca is projected on for the shares, and not for the counts.", "The d shell of Ca is wide enough to take in part of the neighbours' states, so its weight at the Fermi level can be too high.", "These states are calculated without spin–orbit coupling, which would split Bi 6p."], "caution": "The crystal's structure or ground state is in some doubt; see the notes after the results.", "structure": {"cell": {"a": 4.666, "b": 9.007, "c": 7.843}, "sites": [["Na", "2a", 0, 0.1616, 0], ["Na", "2b", 0.5, 0.0792, 0.3207], ["Ca", "2a", 0, 0.4559, 0.3523], ["Zn", "2b", 0.5, 0.3228, 0.7029], ["Bi", "2a", 0, 0.1726, 0.6045], ["Bi", "2b", 0.5, 0.3773, 0.0729]], "relaxed_in": "r²SCAN+rVV10", "starting_structure": "a calculated one from the Alexandria database"}, "values": {"filled_shells": {"Zn 3d": {"electrons_per_atom": 10.0, "centre_eV": -7.46, "lower_mark_eV": -7.5, "upper_mark_eV": -7.4}, "Bi 6s": {"electrons_per_atom": 1.8, "centre_eV": -10.75, "lower_mark_eV": -11.1, "upper_mark_eV": -8.5}, "Bi 6p": {"electrons_per_atom": 4.7, "centre_eV": -2.0, "lower_mark_eV": -4.1, "upper_mark_eV": -0.8}}, "states_at_the_fermi_level_per_eV_per_atom": 0.003, "mean_states_per_eV_per_atom_in_ranges_from_the_fermi_level": {"−1.5 to 0 eV": 0.43, "−0.3 to 0 eV": 0.065, "0 to 0.3 eV": 0.001, "0 to 1.5 eV": 0.16}, "shares_at_the_fermi_level_percent": {"Bi 6p": 91, "Ca 3d": 4, "Zn 3d": 1, "the rest": 3}, "states_at_the_fermi_level_per_eV_per_atom_of_its_element": {"Ca 3d": 0.001, "Zn 3d": 0.0, "Bi 6s": 0.0, "Bi 6p": 0.007}}, "ground_state": {"method": "r²SCAN+rVV10", "program": "our DFT code", "energy_above_hull_meV_per_atom": 0, "magnetic_order": "none"}, "notes_on_the_results": {"notes": ["Within 1.5 eV of the Fermi level the density of states, per eV and atom and averaged over about 0.1 eV, is highest (0.83) at the lower end of that range. Unaveraged, it is under 0.002, as in a gap or a very light band, from about +0.03 to +0.33 eV.", "The remaining notes are on the crystal's structure and ground state.", "The ground state's bands, in r²SCAN+rVV10, touch or overlap only slightly, and that functional can close a real gap."]}, "run_times": {"this_property": ["Our DFT code, r²SCAN+rVV10 single point with density of states, 2 runs (12 atoms, 160 k-points, 1,008-point k-mesh for the density of states): 40 to 50 s each on 16 vCPUs (AMD EPYC).", "Of these, the runs added for the analysis of the shells (methods run: r²SCAN+rVV10) used 13 vCPU-minutes.", "Of these, the runs added for the analysis of the Fermi level (methods run: r²SCAN+rVV10) used 11 vCPU-minutes.", "A calculation may also rest on runs that weren't added for it."]}}